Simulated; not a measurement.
{"fragment": "CH3CHCH2", "formula": "C3H6", "covered_by": "CH3C*, 4 in the cell, or 4.0 a nm²", "face": "Rh(111)", "about": "Part of a network of reactions for the thermal atomic layer deposition of Rh on itself. The slab was cut from the crystal at rev-vdW-DF2's lattice (a = 3.811 Å), and is 6.6 Å thick, with its lowest 50% of atoms held. In rev-vdW-DF2's tests of this slab with Cl, CO and an adatom, a finer k-mesh than the energies' moved an energy of adsorption by up to 0.01 eV (0.6%), a wider cell (where the site was the same) by 0.04 eV (2.1%), and more held layers by 0.06 eV (3.0%), where the percentages are of those energies' mean size. The clean slab has no moment in rev-vdW-DF2, but r²SCAN+rVV10 has a magnetic state that is 3 meV an atom lower, which isn't used.", "method": "Plane-wave PAW DFT in our DFT code. rev-vdW-DF2 made the structures and vibrations, from starts that learned potentials proposed, and r²SCAN+rVV10, optB88-vdW and RPBE are single points on those structures. optB88-vdW is close kin to rev-vdW-DF2, so their agreement shows little. RPBE has no dispersion, so it binds large fragments too weakly, to the slab and to each other. A star marks what is adsorbed. Energies are electronic, with no zero-point energy unless they say so. PET-MAD ran with D3 dispersion. The slab is Rh64, with its lowest 32 atoms held, in a cell of 1.01 nm² by 25 Å, with a dipole correction. Its k-mesh is 2×2 shifted for structures and 3×3 shifted for energies, which are extrapolated from a Gaussian smearing of 0.2 eV. Each energy had a search for lower electronic states. rev-vdW-DF2's also tested for a magnet, and the other methods have spin only where it found one. In a bond or a structure the slab's atoms are marked (s) and the layer's (l), and z is from the slab's highest atom under the layer alone. Atoms count as bonded within 1.22 times the sum of their covalent radii plus 0.1 Å, and hollows of different stacking aren't told apart. Wavenumbers are with the slab held still, so by the reduced mass the stretch of a bond to one of its atoms is too low, by up to about half where that atom is much the lighter. The layer is held still too, so the stretch of a heavy atom's bond to one of its light atoms can be several times too low. The layer's copies are spectators, and whatever the equation names is added to them. Every structure has that same count, which stay whole on the slab but are arranged anew, and its energy is taken against the layer alone, as its own search arranged it, which needn't be the lowest way. What is added can squeeze the spectators into the rest of a small cell, which can cost more than on a wide face at this coverage. Only a metal atom that is added, bare or in a complex, may bond to spectators, and not if one of its ligands is their like. Any other bond to one counts as another species, and so as another step. Whether such a layer would form, or last at a process's temperature, isn't tested here.", "the_layer_alone_in_rev-vdW-DF2": {"copies_by_their_bonds": {"C to 3 Rh": 4}}, "known_errors": ["Against 9 binding energies of H, O and small molecules on Ru, Rh and Ir, derived from measurements, the mean absolute error was 0.33 eV (29% of the mean size) in rev-vdW-DF2, 0.49 (43%) in r²SCAN+rVV10, 0.33 (29%) in optB88-vdW and 0.29 (25%) in RPBE. In rev-vdW-DF2, all of them were too strong. RPBE's error is mostly that of NH₃ and two alkanes, which it binds too weakly or not at all. In rev-vdW-DF2, 7 differences between them of over 0.2 eV (0.61 on average) were 25% off, and 100% had the right sign. So rev-vdW-DF2 missed our pass mark (0.2 eV and 25%, with differences under 50% off and 85% right in sign). Trends between faces are barely tested. No measured case had a halogen, a precursor or a large ligand, or was on Mo or a compound.", "That check is of clean faces. Among spectators only two values were checked, water's binding among O on Ru and CO's barrier to burning among O on Rh (with 0.44 of a layer, against the measured 0.5), and the mean absolute error was 0.18 eV (20% of the mean size) in rev-vdW-DF2, 0.33 (37%) in r²SCAN+rVV10, 0.18 (21%) in optB88-vdW and 0.27 (30%) in RPBE. These are too few for a pass.", "A lower arrangement may exist. A fragment that is no step's reactant has seldom had such a start.", "Of 161 random states and tops on covered faces, a search twice as long from another seed found one lower by over 0.1 eV for 29 (18%), by 1.12 eV at most, and only a higher one for 25. It found one for 1 of the 2 that had none.", "In 14 random cases with no spin in the narrower cells, VASP's r²SCAN+rVV10 gave the saddles' heights over their two ends within 0.008 eV of this program's on average (1.0% of their mean size), and 0.04 eV at worst."], "search": "The learned potential PET-MAD relaxed 56 starts, and then 32 changes to the lowest. Another learned potential relaxed the lowest again. DFT relaxed 5 of the proposed structures.", "reaction": "CH3CHCH2(g) → CH3CHCH2*", "its_energy_eV": {"covered": {"rev-vdW-DF2": -1.07, "r²SCAN+rVV10": -1.32, "optB88-vdW": -1.1, "RPBE": 0.21, "range": "1.53 eV, 165% of their mean size (0.25 eV without RPBE)", "signs": "differ, but only by RPBE's"}, "clean": {"rev-vdW-DF2": -1.27, "r²SCAN+rVV10": -1.54, "optB88-vdW": -1.26, "RPBE": -0.29}}, "rise_from_the_clean_face_eV": {"rev-vdW-DF2": 0.21, "r²SCAN+rVV10": 0.23, "optB88-vdW": 0.16, "RPBE": 0.5, "range": "0.34 eV, 124% of their mean size (0.07 eV without RPBE)", "signs": "agree"}, "in_rev-vdW-DF2": {"bonded": "C to 1 Rh (×2)", "bonded_on_the_clean_face": "C to 1 Rh (×2)", "bonds_to_the_slab_Å": {"C1–Rh(s)": [2.18], "C4–Rh(s)": [2.17]}, "own_bonds_Å": {"C1–H2": 1.1, "C1–H3": 1.1, "C1–C4": 1.42, "C4–H5": 1.1, "C4–C6": 1.51, "C6–H7": 1.11, "C6–H8": 1.11, "C6–H9": 1.1}, "bader_charge_e": -0.08, "bader_charges_e": {"C1": -0.12, "H2": 0.02, "H3": 0.03, "C4": -0.06, "H5": 0.03, "C6": 0.02, "H7": -0.01, "H8": 0.0, "H9": 0.01}, "work_function_eV": {"the_layer_alone": 4.1, "with_it": 3.83}, "wavenumbers_cm-1": "77 103 130 201 240 324 396 424 719 850 874 908 937 1005 1143 1193 1333 1351 1402 1416 1443 2878 2919 2950 2999 3029 3034", "to_the_nearest_spectators_Å": ["H8–H(l) 2.24", "H8–H(l) 2.53", "H8–H(l) 2.68"], "structure_Å": "C1 0.00 0.00 2.12; H2 0.91 0.60 2.24; H3 -0.92 0.52 2.39; C4 0.08 -1.41 2.28; H5 1.08 -1.83 2.44; C6 -1.04 -2.20 2.90; H7 -0.87 -2.30 3.99; H8 -1.11 -3.22 2.48; H9 -2.01 -1.71 2.75; Rh(s) -0.09 -0.96 0.17; H(l) 0.67 -4.35 3.24; H(l) -1.52 -5.57 3.30; H(l) -3.51 -4.18 3.19"}, "run_times": ["a search for a fragment's layers with the learned potential PET-MAD (124 atoms): 2,012 s on 16 vCPUs (AMD EPYC).", "anneals by molecular dynamics, and relaxations with a learned potential, and not DFT (84 atoms): 97 s on one shared H100.", "relaxations with a learned potential, and not DFT, 2 runs (84 to 93 atoms): 2 s each on one shared H100.", "rev-vdW-DF2 relaxation of a slab in our DFT code, 10 runs (84 to 93 atoms): 39 to 266 s each on 16 vCPUs (AMD EPYC, Intel Xeon).", "rev-vdW-DF2 single point on a slab in our DFT code, with a search for lower electronic states, 4 runs (84 to 93 atoms): 53 to 478 s each on 16 vCPUs (AMD EPYC, Intel Xeon).", "a search for a fragment's poses with the learned potential PET-MAD (73 atoms): 156 s on 16 vCPUs (AMD EPYC).", "a search for a fragment's poses among spectators with the learned potential PET-MAD (93 atoms): 393 s on 16 vCPUs (Intel Xeon).", "r²SCAN+rVV10 single point on a slab in our DFT code, with a search for lower electronic states, 2 runs (84 to 93 atoms): 139 to 252 s each on 16 vCPUs (AMD EPYC, Intel Xeon).", "optB88-vdW single point on a slab in our DFT code, with a search for lower electronic states, 2 runs (84 to 93 atoms): 67 to 190 s each on 16 vCPUs (AMD EPYC, Intel Xeon).", "RPBE single point on a slab in our DFT code, with a search for lower electronic states, 2 runs (84 to 93 atoms): 56 to 162 s each on 16 vCPUs (AMD EPYC, Intel Xeon).", "rev-vdW-DF2 force constants of an adsorbate by finite differences in our DFT code, 2 runs (93 atoms): 414 to 1,577 s each on 16 vCPUs (AMD EPYC, Intel Xeon)."]}